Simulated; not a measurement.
{"material": "amorphous Ti₀.₈Ho₀.₂O₁.₉ on Si", "family": "amorphous insulators on silicon, germanium and other cubic channels", "design": {"channel": "Si", "host": "Ti", "guest": "Ho", "share": 0.2, "nitrogen": 0}, "what": "band alignment of amorphous Ti₀.₈Ho₀.₂O₁.₉ and Si(001), as the mean of 10 stacks", "method": "A stack is periodic, with two abrupt interfaces on Si(001), and has no native oxide, interlayer or hydrogen. No fixed charge is added. The insulator has just enough extra anions to take the electrons of the faces' cut bonds. The insulator was melted and quenched between the faces by the learned potential PET-MAD, with every mass set to 25 u, under restraints that keep the channel whole, its back bonds free of anions, the anions apart and the film unpolarised. Then r²SCAN relaxed it for up to about eight steps at one k-point, with the channel's inner planes held, and lined up the two sides by the potentials at their atoms. The insulator's edges are medians over 6 cells of the glass alone, which PET-MAD quenched and r²SCAN relaxed. They are from PBE0 with 1/ε∞ of exact exchange, in one snapshot of PET-MAD's zero-point and 300 K vibrations. The channel's edges are HSE06's at r²SCAN's lattice, with the valence edge raised as spin–orbit coupling raises r²SCAN's. The code is our DFT code, but for the channel's lattice and spin–orbit shift and the glass's ε∞, which are VASP's. VASP is version 6.6.1, in our patched build r9 for the channel, and our patched build r10 for the permittivity. Stacks and cells of the glass are tested by their structures, with limits of our own, and those that fail are left out of the means. A stack fails if no chain of bonds leads through its insulator, if it holds a molecule of N₂, or if it partly crystallised. A cell of the glass fails for either of the last two reasons, and also counts as partly crystallised if neighbouring cations' bond-order vectors q₆ overlap by over 0.5 on average. One with a bond between two anions is also run in r²SCAN on 2×2×2 k-points, and fails unless it has a gap of at least 0.5 eV there. Any that fail several tests are counted under only one. The method's own check against measurements was made without these tests. In 5 of the 6 cells of the glass that count, the conduction edge passes over a different number of empty levels in the snapshot than at rest, so its shift with the vibrations is partly a change of level. PET-MAD gives forces in two ways, as the gradient of its energy and by a quicker direct prediction, which needn't agree with it. The glass alone was quenched with the gradient. The stacks, and the glasses in the method's own check against measurements, were quenched with the direct forces. On average, the middles of the stacks' films are 94% as dense as the glass. The optical permittivity is from r²SCAN in VASP.", "check_against_measurements": {"summary": "This method failed its check, against internal photoemission from one group on 12 channels and photoemission from seven groups on silicon. Between channels, a change in the insulator's conduction edge over the channel's valence edge was 0.68 eV off (root mean square), where 0.5 was allowed and predicting no change gives 0.70. A change of insulator was 0.69 eV off for electrons, against 0.64, and 0.87 for holes, against 0.92. Without silica, both were about twice as far off as predicting no change. Against internal photoemission, the conduction edges of insulators other than silica lay 0.5 eV too low on silicon, on average, and 0.5 eV too high on germanium. Barriers for holes were 0.7 eV too high on average, and Al₂O₃'s and HfO₂'s on silicon 0.9 to 2.3 eV too high. Nine of the alloy channels weren't compared, SiGe among them. The channel's gap, which the barrier for electrons subtracts, is unchecked, as are the density, the permittivity and the bonds.", "properties": {}}, "known_limit": "Where our DFT code holds a lanthanide's 4f shell in the core, it uses pslibrary's PAW files with an added f projector. That projector was set by agreement with VASP, so a repeat in VASP isn't wholly independent.", "caveats": ["The potential feels no long-range field, and it sets where the ions near the interface end up, and so the interface's dipole. Melting eight pairs again in r²SCAN moved their mean barriers by up to 0.7 eV, and the standard errors leave that out.", "A stack has a gap if r²SCAN gives it over 0.3 eV at its one k-point. The others are averaged in, and the mean is unsound if they are the majority.", "The learned potential treated Ho as Y. DFT has Ho with its 4f shell in the core, so the edges leave out any 4f levels.", "By our own rule, a cell is partly crystallised if its cations' strongest Bragg peak is over half a perfect crystal's. Glassy ones have 0.15 to 0.4 of it, and some lie between.", "The hybrid's gaps of these glasses can miss those of real films by about 2 eV either way. Silica's is 9.9 eV against a measured 8.9 (Afanas'ev and Stesmans, 2000)."], "against_photoemission": "This very pair wasn't compared. In the check's TiO₂ on Si, the barrier for holes is 1.13 eV above one group's measured value. This design may miss by another amount.", "percent_of_stacks_with_a_gap": 20.0, "channel_gap_ev": 1.117, "values": {"electron_barrier_ev": null, "hole_barrier_ev": null, "insulator_gap_ev": 4.846, "density_g_cm3": 4.445, "optical_permittivity": 4.549}, "standard_errors_of_sampling": {"electron_barrier_ev": 0.092, "hole_barrier_ev": 0.085, "insulator_gap_ev": 0.132, "density_g_cm3": 0.073, "optical_permittivity": 0.103}, "standard_deviation_between_stacks_ev": 0.16, "with_the_glass_edges_from": {"r2scan": {"electron_barrier_ev": null, "hole_barrier_ev": null}, "hse06": {"electron_barrier_ev": null, "hole_barrier_ev": null}, "dielectric_dependent_pbe0_at_rest": {"electron_barrier_ev": null, "hole_barrier_ev": null}}, "tests_of_the_structures": {"stacks": {"calculated": 10, "passed": 10}, "cells_of_the_glass": {"calculated": 6, "passed": 6}}, "definitions": "The barrier for holes is the channel's valence edge less the insulator's, and that for electrons is the insulator's conduction edge less the channel's. By our own rule, the glass's valence edge passes over one filled level for every 20 anions, which in oxides usually puts it 0.2 to 0.7 eV under the highest, and with nitrogen can put it further. Its conduction edge passes over up to as many empty levels that are spread over fewer than ten atoms.", "notes_on_the_results": {"why_null": "Most of this design's stacks have no gap, so charge can cross their interfaces and pin the line-up. The mean barriers are left null, as are those of each stack with no gap."}, "run_times": ["r²SCAN and HSE06 on the channel's crystal in our DFT code (8 atoms): 26 s on 16 vCPUs (Intel Xeon).", "melt and quench of the insulator on the channel with PET-MAD, 10 runs (220 atoms): 567 to 1,197 s each on 16 vCPUs (AMD EPYC, Intel Xeon).", "r²SCAN relaxation of the stack in our DFT code, 10 runs (220 atoms): 163 to 429 s each on 16 vCPUs (AMD EPYC, Intel Xeon).", "melt, quench and vibrations of the glass with PET-MAD, on its energy's gradient, 6 runs (116 atoms): 4,162 to 4,635 s each on 4 vCPUs (AMD EPYC).", "r²SCAN relaxation of the glass in our DFT code, 6 runs (116 atoms): 230 to 668 s each on 16 vCPUs (AMD EPYC, Intel Xeon).", "levels of the glass in our DFT code, once with HSE06 and twice with dielectric-dependent PBE0, 6 runs (116 atoms): 503 to 1,010 s each on 16 vCPUs (AMD EPYC, Intel Xeon)."]}